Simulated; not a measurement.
{"formula": "Hf7TiO16", "space_group": "P1", "property": "elastic stiffness", "method": {"name": "r²SCAN, from the stresses under strains of about 1% with the atoms relaxed, at 0 K", "program": "dft", "known_error": "In our tests of r²SCAN on semiconductors and insulators without moments, the bulk modulus was typically 6% from the measured one (167 crystals), and the shear modulus 4%, mostly too high (57)."}, "notes": ["The constants are the independent ones, in Voigt's notation, with x along a and y in the plane of a and b.", "The first three moduli are a polycrystal's, as Hill's means of Reuss's and Voigt's bounds, and they give the sound speeds and the Debye temperature. The hydrostatic bulk modulus is a single crystal's, in the limit of zero pressure. The minimum conductivity is Cahill's estimate of what vibrations alone would carry in the same solid fully disordered, at high temperature, and isn't the crystal's.", "An elastically stable crystal can still have unstable vibrations.", "The values leave out spin–orbit coupling.", "The remaining notes are on the crystal's structure and ground state.", "In a wide-gap oxide of Ti, V, Nb, Ta, Mo or W, the gap in r²SCAN is typically 0 to 15% below the measured edge of absorption, by our tests."], "values": {"bulk_modulus_GPa": 159, "shear_modulus_GPa": 102, "young_modulus_GPa": 252, "poisson_ratio": 0.24, "elastically_stable": true, "elastic_constants_GPa": {"C11": 351, "C12": 157, "C13": 86.9, "C22": 317, "C23": 56.6, "C33": 269, "C44": 89.2, "C55": 103, "C66": 137, "C14": -8.0, "C15": 10.2, "C16": -2.6, "C24": -23.5, "C25": 19.5, "C26": 1.2, "C34": -36.8, "C35": 19.8, "C36": 15.6, "C45": 25.6, "C46": 2.4, "C56": -0.6}, "density_g_per_cm3": 9.78, "hydrostatic_bulk_modulus_GPa": 147, "bulk_modulus_bounds_GPa": [147, 171], "shear_modulus_bounds_GPa": [95.3, 108], "universal_anisotropy_index": 0.85, "bulk_over_shear_modulus": 1.56, "young_moduli_along_x_y_z_GPa": [258, 237, 224], "linear_compressibilities_along_x_y_z_per_TPa": [1.07, 2.33, 3.41], "longitudinal_sound_speed_km_per_s": 5.49, "transverse_sound_speed_km_per_s": 3.23, "mean_sound_speed_km_per_s": 3.58, "debye_temperature_K": 479, "minimum_lattice_thermal_conductivity_W_per_m_K": 1.3}, "structure": {"cell": {"a": 7.06, "b": 7.124, "c": 7.235, "alpha": 118.87, "beta": 119.17, "gamma": 90.49}, "sites": [["Hf", "1a", 0, 0, 0], ["Hf", "1a", 0.0075, 0.5163, 0.0634], ["Hf", "1a", 0.0269, 0.5351, 0.5632], ["Hf", "1a", 0.4781, 0.4805, 0.4979], ["Hf", "1a", 0.4913, 0.5043, 0.9958], ["Hf", "1a", 0.5164, 0.0303, 0.5565], ["Hf", "1a", 0.9709, 0.9864, 0.4948], ["Ti", "1a", 0.5167, 0.0335, 0.071], ["O", "1a", 0.0901, 0.3517, 0.2545], ["O", "1a", 0.1578, 0.5201, 0.8902], ["O", "1a", 0.1704, 0.915, 0.8098], ["O", "1a", 0.2937, 0.1664, 0.6597], ["O", "1a", 0.3516, 0.706, 0.3921], ["O", "1a", 0.3646, 0.1249, 0.3001], ["O", "1a", 0.3793, 0.6273, 0.7487], ["O", "1a", 0.4819, 0.3355, 0.1593], ["O", "1a", 0.5891, 0.8594, 0.2433], ["O", "1a", 0.6491, 0.0246, 0.9026], ["O", "1a", 0.6568, 0.4096, 0.7998], ["O", "1a", 0.8001, 0.6686, 0.6678], ["O", "1a", 0.8363, 0.2129, 0.3938], ["O", "1a", 0.8638, 0.6293, 0.3029], ["O", "1a", 0.8755, 0.1294, 0.7555], ["O", "1a", 0.9851, 0.8443, 0.1669]], "relaxed_in": "r²SCAN", "starting_structure": "an ordered model of a disordered alloy, made by putting other elements into a structure from the Materials Project or the Crystallography Open Database and relaxing it with the learned potential PET-OMat"}, "ground_state": {"method": "r²SCAN", "program": "dft", "energy_above_hull_meV_per_atom": 38, "magnetic_order": "none"}, "run_times": {"this_property": ["r²SCAN relaxation in a fixed cell for the elastic constants, 13 runs (24 atoms, 4×4×4 k-mesh): from 26 s (3 steps) to 65 s (6 steps) on 16 vCPUs (AMD EPYC), summing to 11 min."]}}